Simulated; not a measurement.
{"formula": "InSbO3", "space_group": "R-3", "property": "band gap", "method": {"name": "HSE06, without phonons or spin–orbit coupling, but for the values that name the coupling", "program": "dft", "known_error": "In our tests on crystals other than halides to which it gave 4 to 6 eV, HSE06 missed 14 measured band gaps by 0.4 eV on average, nearly always too narrow, and 28 edges of absorption by as much, either way."}, "notes": ["HSE06's band edges were sought on its k-mesh, at points where the ground state's bands lie at or near their edges, and where its own levels pointed to a narrower gap. So a place that symmetry doesn't fix is usually taken from those bands, and is only rough.", "The change that spin–orbit coupling makes to the gap is from HSE06 made self-consistent with it.", "Coordinates of k are in the reciprocal axes of the conventional cell."], "values": {"band_gap_eV": 4.22, "gap_type": "indirect", "valence_top_at": "Γ", "conduction_bottom_at": "near k = (0.57, −0.24, 0.53)", "least_direct_gap_eV": 4.27, "least_direct_gap_at": "near k = (0.59, −0.28, 0.69)", "band_gap_with_spin_orbit_eV": 4.2, "least_direct_gap_with_spin_orbit_eV": 4.26}, "structure": {"cell": {"a": 5.366, "c": 20.01}, "sites": [["In", "6c", 0, 0, 0.1667], ["Sb", "6c", 0, 0, 0.3951], ["O", "18f", -0.0005, 0.3254, 0.4412]], "relaxed_in": "r²SCAN+rVV10", "starting_structure": "a calculated one from the Open Quantum Materials Database"}, "ground_state": {"method": "r²SCAN+rVV10", "program": "dft", "energy_above_hull_meV_per_atom": 59, "band_gap_eV": 3.46, "band_gap_with_spin_orbit_eV": 3.45, "magnetic_order": "none"}, "run_times": {"this_property": ["HSE06 single point with band energies, 2 runs (10 atoms): 9 s (25 k-points, bands at 3 k-points) and 12 s (32 k-points, bands at 5 k-points) on 16 vCPUs (AMD EPYC).", "HSE06+SOC single point with band energies (10 atoms, 25 k-points, bands at 3 k-points): 55 s on 16 vCPUs (AMD EPYC).", "Together these used 20 vCPU-minutes."]}}